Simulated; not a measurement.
{"formula": "MnNbF6", "space_group": "P-1", "property": "lattice thermal conductivity", "of": {"temperature_K": 600}, "method": {"name": "the phonons' Boltzmann equation with three-phonon, four-phonon and isotope scattering but none by spins, and wave-like tunnelling between branches, on forces from r²SCAN+U", "program": "The DFT code, phono3py 4.13 and FourPhonon 1.3, with our own scripts for the force constants", "known_error": "Our test against measurement left out runs that failed such a check."}, "notes": ["The forces are those of the antiferromagnetic state that was calculated, at 0 K. Heat that the spins carry is left out, and so is their scattering of phonons. That scattering would lower the lattice's part, above all where the spins are disordered. In our test at 300 K, MnF₂, MnO and MnTe, and NiO and Fe₂O₃ with a U, came out at 0.7 to 1.4 times their measured conductivities, but Cr₂O₃ at 3.4 times.", "An element's sites are numbered in the order in which the structure lists them.", "Wavevectors q are in the reciprocal axes of the conventional cell.", "The remaining notes are on the crystal's structure and ground state.", "r²SCAN+U can choose the wrong magnetic order, or give one to a crystal that really has none."], "caution": "Some of these results are doubtful; see the notes after them.", "values": {"conductivity_W_per_m_K": null}, "structure": {"cell": {"a": 5.231, "b": 5.313, "c": 5.599, "alpha": 64.14, "beta": 64.56, "gamma": 62.1}, "sites": [["Mn", "1a", 0, 0, 0], ["Nb", "1h", 0.5, 0.5, 0.5], ["F", "2i", 0.1546, 0.3672, 0.7414], ["F", "2i", 0.2592, 0.8629, 0.2631], ["F", "2i", 0.3635, 0.7398, 0.7521]], "relaxed_in": "r²SCAN+U (U = 1.7 eV on Mn)", "starting_structure": "a measured one from the Crystallography Open Database"}, "ground_state": {"method": "r²SCAN+U", "program": "dft", "energy_above_hull_meV_per_atom": 0, "magnetic_order": "antiferromagnetic", "kind_of_order_is_decided_in_this_method": false}, "notes_on_the_results": {"notes": ["The conductivity isn't settled, since the fitted force constants miss the cubic forces by 28.1%, where the limit is 25%. That is a failure of the fit, which in a magnet or a metal can come of the electrons changing their state as the atoms move.", "In displacements as large as thermal motion's at 600 K the cubic forces are 33.0% of the harmonic ones, and we trust force constants of the lattice at rest only up to 30%. Its phonons' widths are on average 18.2% of their frequencies, counting none as over 100%, where we trust this perturbation theory only up to 8%. The solution itself came to 1.37 W/(m K), as a mean over directions. That and the figures below may be far off, and count as no values. In our tests, crystals that were too anharmonic mostly came out at 0.4 to 0.9 times their measured conductivities, but CuI at 4 times. The force constants were fitted to the forces in 86 randomly displaced supercells, with Born charges found by perturbation theory with PBEsol+U, on the crystal as relaxed in that, with a U of 3.9 eV on Mn and 3.5 eV on Nb.", "By direction, the solution came to 1.31 W/(m K) along a, 1.30 along b and 1.44 along c, and its principal values are 1.30, 1.33 and 1.48. The lowest lies 20° from b.", "The heat capacity is 2.68 MJ/(m³ K). In displacements as large as classical thermal motion's, the cubic forces are 33% of the harmonic ones. The strongest bonds set that figure, which says little of a loosely held atom. Over all the modes, most of which carry little heat, the phonons' widths are on average 18.2% of their frequencies. Four-phonon collisions make 30% of the scattering of those that carry the heat.", "Half of the heat is carried by phonons below 62 cm⁻¹, and nine tenths below 406, in a spectrum that reaches 652. Half is carried by free paths of over 1.5 nm, in modes that hold 4.3% of the heat capacity. Half is carried by phonons that are faster than 2.5 km/s, and half by those that live longer than 0.63 ps. These medians follow whichever modes still carry the heat, so more scattering can raise them.", "By frequency, in steps of 100 cm⁻¹ from zero, the shares of the heat are 67, 10, 10, 2, 4 and 4%, with 2% above 600. By branch, counted from the lowest at each wavevector, the first 6 carry 27, 25, 15, 1, 1 and 2%, and the other 18 together 29%.", "These are the 8 modes with the largest shares of the heat on this mesh of 1,331 wavevectors, each with its number of equivalent wavevectors, its frequency, speed and lifetime, and their joint share: branch 3 at q = (0, 0, 1/11), ×2, 24 cm⁻¹, 3.9 km/s, 5.2 ps, 1.1%; branch 2 at q = (0, 0, 1/11), ×2, 19 cm⁻¹, 3.3 km/s, 6.1 ps, 0.9%; branch 3 at q = (1/11, 1/11, 1/11), ×2, 23 cm⁻¹, 3.2 km/s, 4.9 ps, 0.7%; branch 2 at q = (0, 1/11, 0), ×2, 20 cm⁻¹, 3.0 km/s, 5.8 ps, 0.7%; branch 2 at q = (1/11, 0, 1/11), ×2, 18 cm⁻¹, 2.2 km/s, 10 ps, 0.7%; branch 1 at q = (0, 1/11, 0), ×2, 18 cm⁻¹, 3.0 km/s, 5.0 ps, 0.6%; branch 2 at q = (1/11, 1/11, 1/11), ×2, 21 cm⁻¹, 3.1 km/s, 4.3 ps, 0.6%; branch 1 at q = (1/11, 1/11, 1/11), ×2, 17 cm⁻¹, 3.1 km/s, 4.2 ps, 0.6%. The modes nearest Γ also stand for the longer waves that the mesh misses, so their shares, and those of the lowest frequencies, depend on the mesh. The four-phonon rates are sampled at random, so the lifetime and share of a mode that is scattered mostly that way can be far off.", "It would be 23% higher without four-phonon scattering, the same with one isotope of each element, and 1% lower by relaxation times, which treat every collision as resisting the flow. Tunnelling between modes gives 51% of it, or 0.69 W/(m K), which is left out of the shares of the heat above. Our own correction for the longest sound waves, which phono3py's mesh samples poorly, gives 3% of the conductivity. In grains of 100 nm, whose walls scatter every phonon, it is 1.35 W/(m K), or 99% as much. Of the heat in those grains, tunnelling aside, half is carried below 63 cm⁻¹ and nine tenths below 414, and the lowest three branches carry 65%. With the bulk crystal's tunnelling, the conductivity within such a grain is 1.29 W/(m K) along a, 1.28 along b and 1.41 along c. Tunnelling isn't calculated again for the mean values without four-phonon scattering, with one isotope of each element and in grains, but is held at 0.69 W/(m K).", "By the fitted force constants, the lowest optical mode at Γ is 92 cm⁻¹, with 100% of its kinetic energy on F (46% on F1 and 45% on F3); and the lowest mode of the waves that double the cell, at q = (1/2, 0, 1/2), is 42 cm⁻¹, with 39% of its kinetic energy on Nb, 34% on F (18% on F1 and 15% on F3) and 27% on Mn.", "At 600 K its phonons are strongly damped. Heat then also shifts their frequencies, which is left out, and can change the value by a third or more.", "A separate calculation of its harmonic spectrum, by frozen waves, found no imaginary mode at its own wavevectors.", "The remaining notes are on the crystal's structure and ground state.", "The crystal's relaxation began in space group R-3 with 8 atoms in the primitive cell, and didn't keep that symmetry.", "The magnetic order is undecided, since the lowest states are too close to rank with confidence.", "The gap depends on the order: in r²SCAN+U and on the same k-points, another state, with a net moment of 4.0 μB per formula unit, has a gap that is 0.12 eV narrower.", "The crystal has moments on Nb, which has no U, and in our tests on such compounds the gap in r²SCAN+U was typically a third of HSE06's."]}, "run_times": {"this_property": ["Drawing of randomly displaced supercells: 2 s on 4 vCPUs (AMD EPYC).", "r²SCAN+U single point, 90 runs (spin-polarised): from 35 s (48 atoms, 12 k-points) to 3.3 min (80 atoms, 18 k-points) on 16 vCPUs, summing to 2.3 h.", "PBEsol+U single point, 4 runs (16 atoms, spin-polarised): from 14 s (24 k-points, light settings) to 19 s (48 k-points) on 4 vCPUs (AMD EPYC), summing to 67 s.", "PBEsol+U single point (16 atoms, 150 k-points, spin-polarised): 14 s on 16 vCPUs (AMD EPYC).", "PBEsol+U search for the lowest filling of the orbitals, 2 runs (16 atoms, 12 k-points, spin-polarised, light settings): 9 to 35 s each on 4 vCPUs (AMD EPYC).", "PBEsol+U relaxation, 2 runs (16 atoms, spin-polarised): 13 s (36 k-points, 2 steps) and 28 s (48 k-points, 12 steps) on 16 vCPUs (AMD EPYC).", "PBEsol+U single point with band energies, 2 runs (16 atoms, 150 k-points, spin-polarised): 19 s (bands at 51 k-points) and 20 s (bands at 102 k-points) on 16 vCPUs (AMD EPYC).", "PBEsol+U DFPT permittivity and Born charges with their ground state (16 atoms, 60 k-points, 144-point k-mesh for the field's response in a reduced basis, spin-polarised): 3.3 min on 16 vCPUs (AMD EPYC).", "phono3py and FourPhonon, phonon Boltzmann transport with three-phonon scattering and randomly sampled four-phonon processes, after a fit of force constants to given forces (8 atoms, 1,331 three-phonon q-points): 8.2 min on 16 vCPUs (Intel Xeon).", "Together these used 41 vCPU-hours."]}}